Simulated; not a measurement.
{"material": "bilayer VSe₂Br₂", "family": "van der Waals bilayers", "design": {"layer": "VSe2Br2"}, "joint": "bilayer VSe₂Br₂", "method": "Two layers in vacuum, at 0 K, with their atoms and lattice relaxed in r²SCAN+rVV10 (PAW, 500 eV, and 700 eV for the lattice). They are also pressed up to 1.2 Å closer and relaxed again, and the lower minimum is kept. Stiffnesses are those between the layers' centres of mass, with each plane of atoms free to move as a whole, and that for shear is the mean of two directions. The parted layers keep the joint's lattice. Where a crystal has two unlike gaps that alternate, only one is calculated. What is given for one layer is the bottom one's, and the top one may differ. A gap under 0.05 eV is given as 0. None is given unless r²SCAN+rVV10's runs agree in each atom's moment and in the direct gap at the zone's centre, and HSE06 keeps the atoms' spins. The starting order of the spins was picked from collinear starts in one layer, in its own cell and three cells of twice the area, by single points in r²SCAN+rVV10. It needn't be the lowest, or the real crystal's. Another order replaces parallel spins, and a larger cell the layer's own, only if it is over 10 meV lower for each magnetic atom. No other spin state of the atoms, noncollinear order, order between the layers, stacking or charge-density wave is sought. The band gaps weren't checked against measurements.", "check_against_measurements": {"summary": "Against the shear modes of few-layer graphene, hBN and 18 stacks of chalcogenides, measured by Raman scattering or pump and probe, the mean shear stiffness was 38% off in a change between two of them, and it met the check's bar only without Bi₂Te₃ (Zhao et al., 2014), which had been set aside beforehand. It was too low in every case, and by 26 to 62% in the tellurides, among them MnBi₂Te₄ (Bartram et al., 2022), the only magnet or ternary, and one crystal's softer direction was threefold off (Froehlicher et al., 2017). Against breathing modes the normal stiffness was too low in 17 of 20 crystals, and most of its error is from Bi₂Te₃ and MnBi₂Te₄, whose measurements others contradict. The gap was 0.15 Å wider on average than 26 bulk crystals' (Crystallography Open Database), or 0.08 Å without the four whose outermost atoms are pnictogens. The work of separation missed its bar, and at 0.19 J/m² off in a change did no better than predicting none.", "properties": {"shear stiffness": {"bar": "met", "least_change_taken_as_resolved": "40%"}, "normal stiffness": {"bar": "missed, with an error in a change of 76% on all 20 crystals, against a bar of 28%, and 104% for predicting no change", "least_change_taken_as_resolved": "80%"}, "gap between the layers": {"bar": "missed, with an error in a change of 0.33 Å, against a bar of 0.15, and 0.64 for predicting no change", "least_change_taken_as_resolved": "0.35 Å"}}, "failed": {"work of separation": "an error in a change of 0.19 J/m², against a bar of 0.10 and 0.19 for predicting no change"}}, "caution": "Some of these results are doubtful; see the notes after them.", "start": "The layers began as they lie in a library's structure of the crystal, which a learned potential had relaxed, or had left as listed if it hardly moved it. The library doesn't list that structure as measured. Their gap began at 2.75 Å. Once relaxed, they were pressed 1.2 Å closer and relaxed again, which led to the same energy, within 0.002 J/m².", "spins": "Each layer of the joint began with 1 of its 2 magnetic atoms reversed. In the relaxed bilayer the magnetic atoms' moments, by Hirshfeld's division, have sizes of 1.33 to 1.34 μB on V. The cell's net moment is 0.00 μB.", "k_mesh": [10, 9], "values": {"normal_stiffness_GPa_per_nm": 43.2, "breathing_mode_per_cm": 27.8, "breathing_mode_share_of_rigid_motion": 0.99, "shear_stiffness_GPa_per_nm": 10.5, "shear_modes_per_cm": [12.9, 14.2], "gap_between_outermost_nuclei_angstrom": 2.463, "nearest_atoms": "Br–Se", "nearest_distance_angstrom": 3.63, "work_of_separation_J_per_m2": 0.234, "rigid_pull_angstrom_and_J_per_m2": [[-0.3565, 0.041], [-0.1765, 0.0084], [0.0035, 0.0], [0.1835, 0.0064], [0.3635, 0.0212], [0.5435, 0.04], [0.7235, 0.0601], [0.9035, 0.0797], [1.0835, 0.098]], "one_layer_as_it_lies_in_the_joint": {"method": "HSE06 without spin–orbit coupling", "band_gap_eV": 2.32}, "bilayer": {"method": "HSE06 without spin–orbit coupling", "band_gap_eV": 2.19}}, "structure_before_relaxing": {"lattice_angstrom": [[6.662, 0.0, 0.0], [-3.3411, 5.8087, 0.0], [0.0, 0.0, 25.92]], "symbols": ["V", "Br", "Br", "Se", "Se", "Br", "Se", "Se", "V", "Br", "V", "Br", "Br", "Se", "Se", "Br", "Se", "Se", "V", "Br"], "positions_angstrom": [[0.525, 2.626, 9.498], [2.683, 1.682, 10.987], [6.019, 0.744, 10.985], [0.54, 4.112, 11.587], [2.409, 4.112, 8.713], [5.046, 1.683, 8.017], [-1.348, 4.123, 10.29], [0.521, 4.124, 7.415], [0.537, 5.61, 9.504], [1.72, 0.745, 8.015], [4.397, 0.935, 16.416], [3.214, 5.8, 17.905], [-0.113, 4.861, 17.903], [4.412, 2.421, 18.505], [-0.381, 2.421, 15.63], [-1.085, 5.801, 14.935], [2.524, 2.432, 17.207], [4.393, 2.433, 14.333], [-2.254, 3.919, 16.422], [2.251, 4.863, 14.933]], "layer": [0, 0, 0, 0, 0, 0, 0, 0, 0, 0, 1, 1, 1, 1, 1, 1, 1, 1, 1, 1], "starting_moments_muB": [2.0, 0.0, 0.0, 0.0, 0.0, 0.0, 0.0, 0.0, -2.0, 0.0, 2.0, 0.0, 0.0, 0.0, 0.0, 0.0, 0.0, 0.0, -2.0, 0.0]}, "structure": {"lattice_angstrom": [[6.568, 0.0016, 0.0], [-3.2926, 5.8926, 0.0], [0.0, 0.0, 25.92]], "symbols": ["V", "Br", "Br", "Se", "Se", "Br", "Se", "Se", "V", "Br", "V", "Br", "Br", "Se", "Se", "Br", "Se", "Se", "V", "Br"], "positions_angstrom": [[0.435, 2.54, 9.695], [2.519, 1.668, 11.208], [5.818, 0.767, 11.202], [0.453, 4.157, 11.727], [2.274, 4.166, 8.96], [4.928, 1.667, 8.19], [-1.401, 4.167, 10.449], [0.423, 4.169, 7.679], [0.438, 5.792, 9.702], [1.649, 0.774, 8.195], [4.427, 0.849, 16.215], [3.216, 5.868, 17.721], [-0.063, 4.974, 17.726], [4.442, 2.472, 18.237], [-0.302, 2.472, 15.467], [-0.953, 5.874, 14.715], [2.591, 2.476, 16.956], [4.413, 2.484, 14.19], [-2.137, 4.1, 16.222], [2.346, 4.974, 14.708]], "layer": [0, 0, 0, 0, 0, 0, 0, 0, 0, 0, 1, 1, 1, 1, 1, 1, 1, 1, 1, 1], "moments_muB": [1.33, -0.03, 0.04, 0.0, 0.0, -0.04, 0.0, 0.0, -1.34, 0.04, 1.34, -0.04, 0.04, 0.0, 0.0, -0.04, 0.0, 0.0, -1.33, 0.03]}, "notes_on_the_results": {"warnings": ["The band gaps are those of this static order of the spins, and the bilayer's can depend strongly on the order between its layers. r²SCAN and HSE06 can give ordered moments, and with them a gap, to a crystal that is really a metal."]}, "run_times": ["r²SCAN+rVV10 relaxation of the lattice in the DFT code, 2 runs (20 atoms): 518 to 4,386 s each on 32 vCPUs (AMD EPYC, Intel Xeon).", "r²SCAN+rVV10 relaxation, 3 runs (10 to 20 atoms): 55 to 178 s each on 32 vCPUs (Intel Xeon).", "r²SCAN+rVV10 single points, 90 runs (20 atoms): 25 to 111 s each on 32 vCPUs (AMD EPYC, Intel Xeon).", "r²SCAN+rVV10 and HSE06 band edges (10 atoms): 202 s on 16 vCPUs (Intel Xeon).", "r²SCAN+rVV10 and HSE06 band edges (20 atoms): 424 s on 32 vCPUs (Intel Xeon)."]}